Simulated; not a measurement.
{"material": "amorphous ScYO₃ on monolayer WSe₂", "family": "amorphous insulators on monolayer channels", "design": {"channel": "WSe2", "host": "Sc", "guest": "Y", "share": 0.5, "nitrogen": 0}, "what": "one periodic stack of amorphous ScYO₃ and monolayer WSe₂, with two interfaces", "formula": "Sc24W12Y24H8O76Se24", "method": "A stack is periodic, with one perfect trigonal prismatic sheet of 12 formula units between the two faces of a film of the insulator. The film was melted and quenched alone by the learned potential PET-MAD, with every mass set to 25 u, and four hydrogens on each face, which extra anions balance (two H₂O in an oxide). Restraints kept it within 21 Å, the anions apart, and each hydrogen on an anion near its face. That potential, with D3's dispersion, laid the sheet on the film and set the stack's height. Then r²SCAN+rVV10 relaxed its atoms for up to about eight steps at Γ, and r²SCAN at one other k-point lined up the sheet and the film's middle by the potentials at their atoms. The insulator's edges are medians over 6 cells of the glass alone, which PET-MAD quenched and r²SCAN relaxed. They are from PBE0 with 1/ε∞ of exact exchange, in one snapshot of PET-MAD's zero-point and 300 K vibrations. The sheet is cut from the 2H crystal, as r²SCAN+rVV10 relaxes that. Its edges are the free sheet's in HSE06, each moved as spin–orbit coupling moves r²SCAN's. The code is our DFT code, but for the crystal, the spin–orbit shifts and the glass's ε∞, which are VASP's.", "check_against_measurements": {"summary": "This method failed its check, against 20 barriers for holes by photoemission on MoS₂ and WS₂ of one or more layers. A change of insulator was 1.31 eV off (root mean square), where 0.5 was allowed and predicting no change gives 1.28. The values were 1.0 eV off, and the worst, one each of TiO₂ and ZnO, 2.5 eV. Three changes of channel on silica were 0.95 eV off, against 0.57. Six conduction edges by internal photoemission were from 0.4 eV too low to 1.4 eV too high. These figures are from before hydrogen was tethered to the anions in the melt. The channel's gap, which the barrier for electrons subtracts, is unchecked, as are the density, the permittivity and the bonds.", "properties": {}}, "caveats": ["The barriers rest on the dipoles of the film's faces, which the potential and the assumed amount of hydrogen set, and the standard errors leave that out. The potential feels no long-range field, and nothing keeps a film unpolarised. So a stack's barriers are for the film's middle, between faces whose own can differ by 2 eV. An insulator that is grown on a sheet may meet it quite differently, and its screening of the sheet's gap isn't included.", "A stack has a gap if r²SCAN gives it over 0.3 eV at its one k-point. The others are averaged in, and the mean is unsound if they are the majority.", "By our own rule, a cell is partly crystallised if its cations' strongest Bragg peak is over half a perfect crystal's. Glassy ones have 0.15 to 0.4 of it, and some lie between.", "The hybrid's gaps of these glasses can miss those of real films by about 2 eV either way. Silica's is 9.9 eV against a measured 8.9 (Afanas'ev and Stesmans, 2000).", "The quick quench leaves defects in some films, such as molecules of water, or silicon with under four anions."], "this_stack": {"electron_barrier_ev": 2.379, "hole_barrier_ev": 1.736, "r2scan_gap_at_one_k_point_ev": 2.216}, "mean_of_all_stacks": {"electron_barrier_ev": 2.62, "hole_barrier_ev": 1.496, "percent_with_a_gap": 100.0}, "partly_crystallised": false, "strongest_bragg_peak_of_the_cations": 0.395, "closest_pair_across_without_hydrogen": {"atoms": "Se–O", "angstrom": 2.86}, "hydrogens_on_no_anion": 0, "oxygens_with_two_or_more_hydrogens": 0, "quench_ps": 14.4, "structure_from_learned_potential": {"lattice_angstrom": [[11.424, 0.0, 0.0], [-5.712, 9.894, 0.0], [0.0, 0.0, 23.915]], "sites_fractional": [["W", 0.1613, 0.6956, 0.0618], ["Se", 0.8275, 0.3631, 0.9913], ["Se", 0.828, 0.3638, 0.1292], ["W", 0.3289, 0.0299, 0.0616], ["Se", 0.9957, 0.6966, 0.9913], ["Se", 0.9939, 0.6963, 0.1299], ["W", 0.1602, 0.1954, 0.0605], ["Se", 0.8272, 0.8622, 0.9911], ["Se", 0.827, 0.8644, 0.1289], ["W", 0.3274, 0.5304, 0.0625], ["Se", 0.9942, 0.1957, 0.9903], ["Se", 0.9942, 0.1963, 0.1299], ["W", 0.4956, 0.8662, 0.0632], ["Se", 0.1629, 0.5308, 0.9919], ["Se", 0.159, 0.5276, 0.1315], ["W", 0.4956, 0.3632, 0.0616], ["Se", 0.1624, 0.029, 0.9913], ["Se", 0.1618, 0.031, 0.1298], ["W", 0.661, 0.6966, 0.0615], ["Se", 0.3285, 0.3632, 0.9933], ["Se", 0.327, 0.3617, 0.1309], ["W", 0.8268, 0.0305, 0.0602], ["Se", 0.4954, 0.7008, 0.9946], ["Se", 0.4947, 0.6971, 0.132], ["W", 0.6606, 0.1958, 0.0611], ["Se", 0.3285, 0.8622, 0.9932], ["Se", 0.3266, 0.8631, 0.1321], ["W", 0.8277, 0.5306, 0.0604], ["Se", 0.4945, 0.1963, 0.9916], ["Se", 0.4951, 0.1967, 0.1313], ["W", 0.9948, 0.8633, 0.0604], ["Se", 0.6605, 0.5304, 0.9914], ["Se", 0.6618, 0.5303, 0.1306], ["W", 0.995, 0.3629, 0.0602], ["Se", 0.6591, 0.029, 0.9914], ["Se", 0.6638, 0.0327, 0.1317], ["Sc", 0.9582, 0.1487, 0.4094], ["O", 0.4364, 0.5552, 0.893], ["O", 0.9276, 0.7458, 0.4498], ["Y", 0.0412, 0.9946, 0.3148], ["O", 0.8479, 0.2801, 0.3674], ["O", 0.1723, 0.3123, 0.5483], ["O", 0.4412, 0.4567, 0.5809], ["O", 0.5044, 0.8874, 0.3266], ["Y", 0.015, 0.1402, 0.8406], ["Sc", 0.8675, 0.6004, 0.5137], ["O", 0.5026, 0.2143, 0.5265], ["Sc", 0.8206, 0.8286, 0.794], ["O", 0.8915, 0.794, 0.3421], ["O", 0.8237, 0.1827, 0.7175], ["O", 0.0445, 0.5988, 0.4742], ["Sc", 0.558, 0.7255, 0.6754], ["O", 0.7461, 0.172, 0.8257], ["Y", 0.4507, 0.7278, 0.4045], ["O", 0.6345, 0.7949, 0.4651], ["Y", 0.3248, 0.2265, 0.5667], ["O", 0.4591, 0.7136, 0.5945], ["Sc", 0.93, 0.4009, 0.4358], ["Y", 0.1913, 0.0034, 0.812], ["Y", 0.3385, 0.8071, 0.7369], ["O", 0.1347, 0.1362, 0.7586], ["O", 0.4796, 0.5192, 0.4283], ["O", 0.9087, 0.2953, 0.6039], ["Y", 0.3428, 0.2994, 0.7251], ["O", 0.8082, 0.5471, 0.2512], ["Y", 0.7304, 0.6922, 0.411], ["Sc", 0.6877, 0.0035, 0.7719], ["Y", 0.5019, 0.1317, 0.6931], ["Sc", 0.2701, 0.1294, 0.4009], ["O", 0.3582, 0.4456, 0.7907], ["Y", 0.7602, 0.714, 0.2687], ["O", 0.8701, 0.0181, 0.7725], ["O", 0.9802, 0.9293, 0.8448], ["O", 0.5057, 0.9968, 0.7642], ["Y", 0.7179, 0.2517, 0.5431], ["O", 0.2097, 0.9568, 0.4558], ["O", 0.7636, 0.0149, 0.3972], ["Sc", 0.2061, 0.4843, 0.7541], ["O", 0.9249, 0.3605, 0.2613], ["Y", 0.7445, 0.0656, 0.3132], ["O", 0.9386, 0.0581, 0.644], ["O", 0.6813, 0.5684, 0.4984], ["O", 0.5488, 0.3551, 0.846], ["O", 0.9704, 0.8731, 0.2373], ["O", 0.8628, 0.5211, 0.7899], ["O", 0.1658, 0.0158, 0.5839], ["O", 0.6599, 0.2963, 0.7488], ["Sc", 0.7267, 0.995, 0.4814], ["Y", 0.5569, 0.65, 0.5328], ["Sc", 0.974, 0.4952, 0.6309], ["Sc", 0.3836, 0.3652, 0.8624], ["O", 0.6561, 0.4806, 0.3643], ["Y", 0.5452, 0.1619, 0.8273], ["O", 0.8741, 0.235, 0.4882], ["O", 0.8833, 0.7671, 0.7294], ["O", 0.0701, 0.0578, 0.404], ["O", 0.7426, 0.0187, 0.566], ["Sc", 0.4022, 0.0266, 0.4823], ["O", 0.4326, 0.2577, 0.6485], ["O", 0.957, 0.7731, 0.5611], ["O", 0.6102, 0.9205, 0.673], ["O", 0.3244, 0.8273, 0.4132], ["O", 0.7999, 0.4684, 0.5905], ["Y", 0.5593, 0.3659, 0.4484], ["Sc", 0.0108, 0.1763, 0.7147], ["Sc", 0.8598, 0.3343, 0.7713], ["O", 0.6756, 0.6376, 0.8306], ["O", 0.0033, 0.5446, 0.3599], ["O", 0.7682, 0.4012, 0.4704], ["Sc", 0.9963, 0.6711, 0.7394], ["Sc", 0.1812, 0.8556, 0.6073], ["Y", 0.2745, 0.4985, 0.6136], ["O", 0.1452, 0.5826, 0.5862], ["O", 0.6219, 0.7774, 0.7551], ["O", 0.0904, 0.3582, 0.4146], ["O", 0.3535, 0.0138, 0.8704], ["Y", 0.0921, 0.7573, 0.397], ["Sc", 0.2192, 0.6745, 0.5125], ["Y", 0.0869, 0.4101, 0.3268], ["O", 0.1663, 0.8184, 0.7691], ["Y", 0.2706, 0.3985, 0.4588], ["O", 0.4612, 0.1366, 0.4081], ["O", 0.3509, 0.6255, 0.6937], ["O", 0.1911, 0.349, 0.6853], ["O", 0.3246, 0.2452, 0.4727], ["O", 0.0295, 0.7145, 0.6556], ["O", 0.566, 0.0166, 0.4998], ["Sc", 0.6697, 0.4703, 0.7809], ["O", 0.3795, 0.1483, 0.7657], ["O", 0.3203, 0.2967, 0.3562], ["O", 0.0401, 0.3188, 0.7886], ["O", 0.3049, 0.8627, 0.5434], ["O", 0.6888, 0.6952, 0.6219], ["O", 0.5312, 0.5755, 0.2592], ["Y", 0.5021, 0.9222, 0.59], ["Sc", 0.4097, 0.9842, 0.3529], ["O", 0.0288, 0.5024, 0.7128], ["O", 0.2158, 0.1967, 0.8688], ["Y", 0.9034, 0.8376, 0.6408], ["O", 0.6239, 0.8693, 0.848], ["Y", 0.6164, 0.4686, 0.6295], ["Sc", 0.4618, 0.4858, 0.3376], ["O", 0.3147, 0.6572, 0.8008], ["O", 0.9775, 0.1527, 0.3202], ["Sc", 0.5158, 0.7409, 0.2782], ["O", 0.3412, 0.6093, 0.488], ["O", 0.5712, 0.4899, 0.714], ["O", 0.6086, 0.1693, 0.2984], ["O", 0.3477, 0.921, 0.6559], ["O", 0.2247, 0.9659, 0.3383], ["O", 0.3224, 0.5654, 0.3364], ["O", 0.9331, 0.0491, 0.4926], ["O", 0.7014, 0.8806, 0.2588], ["Y", 0.0383, 0.9374, 0.498], ["Sc", 0.7716, 0.0957, 0.6435], ["Y", 0.7841, 0.4047, 0.3202], ["O", 0.6005, 0.7097, 0.3481], ["Sc", 0.4903, 0.6652, 0.8166], ["O", 0.6209, 0.1407, 0.621], ["Sc", 0.9694, 0.1889, 0.5535], ["H", 0.9288, 0.3742, 0.2214], ["H", 0.8825, 0.5727, 0.2259], ["H", 0.5759, 0.1641, 0.2607], ["H", 0.995, 0.9084, 0.2001], ["H", 0.6864, 0.6192, 0.869], ["H", 0.3641, 0.5635, 0.9099], ["H", 0.6242, 0.904, 0.8845], ["H", 0.3355, 0.9509, 0.9]]}, "structure_after_r2scan": {"lattice_angstrom": [[11.424, 0.0, 0.0], [-5.712, 9.894, 0.0], [0.0, 0.0, 23.915]], "sites_fractional": [["W", 0.1431, 0.7139, 0.0592], ["Se", 0.8102, 0.3818, 0.9882], ["Se", 0.8109, 0.3823, 0.1277], ["W", 0.31, 0.0485, 0.0593], ["Se", 0.978, 0.7154, 0.9884], ["Se", 0.9766, 0.7148, 0.1283], ["W", 0.1427, 0.2125, 0.0589], ["Se", 0.8095, 0.8804, 0.9885], ["Se", 0.809, 0.8826, 0.1269], ["W", 0.3106, 0.5493, 0.0598], ["Se", 0.9778, 0.2141, 0.9879], ["Se", 0.9761, 0.2142, 0.128], ["W", 0.4776, 0.8837, 0.0609], ["Se", 0.1453, 0.5493, 0.9888], ["Se", 0.1424, 0.5471, 0.129], ["W", 0.4784, 0.3823, 0.0596], ["Se", 0.1442, 0.0471, 0.9885], ["Se", 0.1435, 0.048, 0.1289], ["W", 0.6424, 0.7142, 0.0591], ["Se", 0.3091, 0.3798, 0.9912], ["Se", 0.3098, 0.3806, 0.1292], ["W", 0.8094, 0.0489, 0.0579], ["Se", 0.4772, 0.7195, 0.9911], ["Se", 0.4771, 0.7154, 0.1303], ["W", 0.6437, 0.2154, 0.0586], ["Se", 0.3106, 0.8812, 0.9906], ["Se", 0.3087, 0.8814, 0.1298], ["W", 0.8105, 0.5489, 0.0582], ["Se", 0.4759, 0.2147, 0.9891], ["Se", 0.4779, 0.2153, 0.1292], ["W", 0.9776, 0.8817, 0.0584], ["Se", 0.6433, 0.5488, 0.9889], ["Se", 0.6451, 0.549, 0.1291], ["W", 0.9776, 0.3816, 0.0579], ["Se", 0.6413, 0.0476, 0.9888], ["Se", 0.6461, 0.0512, 0.1294], ["Sc", 0.9637, 0.1387, 0.4118], ["O", 0.4411, 0.5559, 0.8949], ["O", 0.9305, 0.7457, 0.4531], ["Y", 0.0473, 0.9871, 0.3162], ["O", 0.8496, 0.2684, 0.3667], ["O", 0.175, 0.3058, 0.5501], ["O", 0.4453, 0.4583, 0.5844], ["O", 0.4982, 0.8766, 0.3389], ["Y", 0.0223, 0.1383, 0.8387], ["Sc", 0.8744, 0.5979, 0.5155], ["O", 0.5195, 0.2432, 0.5343], ["Sc", 0.8248, 0.8252, 0.7967], ["O", 0.9018, 0.7838, 0.3445], ["O", 0.8327, 0.1798, 0.7169], ["O", 0.0356, 0.5869, 0.4751], ["Sc", 0.5644, 0.7183, 0.6766], ["O", 0.7508, 0.1668, 0.8245], ["Y", 0.4464, 0.6989, 0.4085], ["O", 0.6284, 0.7898, 0.4677], ["Y", 0.3272, 0.2323, 0.5713], ["O", 0.4692, 0.7121, 0.5985], ["Sc", 0.9285, 0.39, 0.4354], ["Y", 0.1977, 0.0014, 0.8125], ["Y", 0.3415, 0.8008, 0.7365], ["O", 0.1414, 0.1332, 0.7587], ["O", 0.4768, 0.5082, 0.4279], ["O", 0.9146, 0.2938, 0.6035], ["Y", 0.3496, 0.2997, 0.7267], ["O", 0.8079, 0.5493, 0.2496], ["Y", 0.7356, 0.6943, 0.4141], ["Sc", 0.6933, 0.9974, 0.7691], ["Y", 0.5004, 0.1229, 0.693], ["Sc", 0.2814, 0.1235, 0.399], ["O", 0.366, 0.4455, 0.7923], ["Y", 0.7562, 0.7097, 0.2732], ["O", 0.8773, 0.0132, 0.7707], ["O", 0.9872, 0.9278, 0.8458], ["O", 0.5092, 0.9902, 0.7642], ["Y", 0.7241, 0.2527, 0.5447], ["O", 0.2252, 0.9391, 0.4503], ["O", 0.7733, 0.0008, 0.3998], ["Sc", 0.2105, 0.4823, 0.7539], ["O", 0.9652, 0.4021, 0.2586], ["Y", 0.7406, 0.0541, 0.3178], ["O", 0.9526, 0.0586, 0.6405], ["O", 0.6875, 0.5684, 0.4982], ["O", 0.5531, 0.3509, 0.8451], ["O", 0.9545, 0.8786, 0.2371], ["O", 0.868, 0.5127, 0.7902], ["O", 0.2208, 0.0135, 0.566], ["O", 0.6637, 0.2913, 0.7476], ["Sc", 0.7242, 0.9956, 0.4824], ["Y", 0.5666, 0.6495, 0.5371], ["Sc", 0.982, 0.4971, 0.6318], ["Sc", 0.3914, 0.3655, 0.8632], ["O", 0.6611, 0.4779, 0.3638], ["Y", 0.5507, 0.1585, 0.8257], ["O", 0.8715, 0.2221, 0.4879], ["O", 0.8858, 0.7583, 0.7326], ["O", 0.0801, 0.0509, 0.4054], ["O", 0.7434, 0.0087, 0.5666], ["Sc", 0.3964, 0.0452, 0.4985], ["O", 0.4326, 0.2519, 0.6512], ["O", 0.9805, 0.7804, 0.5632], ["O", 0.6218, 0.918, 0.6754], ["O", 0.2897, 0.7598, 0.4189], ["O", 0.8091, 0.4715, 0.5912], ["Y", 0.5684, 0.3645, 0.4493], ["Sc", 0.019, 0.1737, 0.7135], ["Sc", 0.8643, 0.3279, 0.7719], ["O", 0.6794, 0.6307, 0.8315], ["O", 0.9994, 0.5295, 0.3616], ["O", 0.7716, 0.3973, 0.4712], ["Sc", 0.003, 0.6673, 0.7419], ["Sc", 0.1851, 0.8307, 0.6025], ["Y", 0.2786, 0.5055, 0.6122], ["O", 0.1507, 0.5988, 0.586], ["O", 0.627, 0.7716, 0.756], ["O", 0.0946, 0.3506, 0.4172], ["O", 0.3607, 0.0073, 0.871], ["Y", 0.0718, 0.7351, 0.395], ["Sc", 0.2246, 0.6736, 0.5022], ["Y", 0.0924, 0.3978, 0.3276], ["O", 0.1735, 0.816, 0.7713], ["Y", 0.2699, 0.3832, 0.4627], ["O", 0.4648, 0.1262, 0.4141], ["O", 0.3571, 0.6219, 0.6948], ["O", 0.1982, 0.3481, 0.6851], ["O", 0.323, 0.2248, 0.4745], ["O", 0.0308, 0.7085, 0.658], ["O", 0.5682, 0.0312, 0.5034], ["Sc", 0.6761, 0.4669, 0.7804], ["O", 0.3844, 0.1449, 0.7656], ["O", 0.3269, 0.2849, 0.3533], ["O", 0.0456, 0.3145, 0.788], ["O", 0.3192, 0.8521, 0.5409], ["O", 0.6964, 0.6876, 0.6225], ["O", 0.5323, 0.5734, 0.2596], ["Y", 0.5095, 0.9177, 0.5906], ["Sc", 0.3817, 0.9402, 0.3757], ["O", 0.0452, 0.5058, 0.7137], ["O", 0.224, 0.1963, 0.869], ["Y", 0.9068, 0.8243, 0.6435], ["O", 0.6416, 0.8688, 0.8472], ["Y", 0.6179, 0.4571, 0.6292], ["Sc", 0.4694, 0.4748, 0.3368], ["O", 0.3214, 0.6554, 0.8023], ["O", 0.9832, 0.1467, 0.3218], ["Sc", 0.5065, 0.7299, 0.2838], ["O", 0.3404, 0.5896, 0.4958], ["O", 0.5769, 0.4875, 0.7137], ["O", 0.6591, 0.1882, 0.2834], ["O", 0.3503, 0.9101, 0.655], ["O", 0.2231, 0.9474, 0.3401], ["O", 0.3279, 0.554, 0.3351], ["O", 0.9402, 0.0423, 0.4945], ["O", 0.689, 0.8719, 0.2617], ["Y", 0.0591, 0.9409, 0.4957], ["Sc", 0.7767, 0.093, 0.6434], ["Y", 0.7952, 0.4032, 0.3164], ["O", 0.6049, 0.7009, 0.3496], ["Sc", 0.4964, 0.6619, 0.8171], ["O", 0.6264, 0.137, 0.6225], ["Sc", 0.9714, 0.1792, 0.5552], ["H", 0.9442, 0.3653, 0.2215], ["H", 0.8866, 0.5761, 0.2266], ["H", 0.5927, 0.1636, 0.2543], ["H", 0.9479, 0.9265, 0.2054], ["H", 0.6878, 0.6098, 0.8699], ["H", 0.3622, 0.5616, 0.9051], ["H", 0.6468, 0.9094, 0.883], ["H", 0.3464, 0.9177, 0.877]]}, "definitions": "The barrier for holes is the channel's valence edge less the insulator's, and that for electrons is the insulator's conduction edge less the channel's. By our own rule, the glass's valence edge passes over one filled level for every 20 anions, which in oxides usually puts it 0.2 to 0.7 eV under the highest, and with nitrogen can put it further. Its conduction edge passes over up to as many empty levels that are spread over fewer than ten atoms.", "run_times": ["r²SCAN and HSE06 on the channel in our DFT code, 2 runs (3 to 12 atoms): 24 to 45 s each on 16 vCPUs (AMD EPYC, Intel Xeon).", "melt, quench and vibrations of the glass with PET-MAD, 6 runs (100 atoms): 1,968 to 2,043 s each on 4 vCPUs (AMD EPYC).", "r²SCAN relaxation of the glass in our DFT code, 6 runs (100 atoms): 74 to 296 s each on 16 vCPUs (AMD EPYC).", "levels of the glass in our DFT code, once with HSE06 and twice with dielectric-dependent PBE0, 6 runs (100 atoms): 212 to 437 s each on 16 vCPUs (AMD EPYC, Intel Xeon).", "melt and quench of the film with PET-MAD, 16 runs (132 atoms): 1,889 to 3,688 s each on 4 vCPUs (AMD EPYC).", "relaxation of the sheet on the film with PET-MAD and D3, 16 runs (168 atoms): 453 to 972 s each on 4 vCPUs (AMD EPYC).", "r²SCAN+rVV10 relaxation of the stack in our DFT code, 16 runs (168 atoms): 81 to 257 s each on 16 vCPUs (AMD EPYC, Intel Xeon)."]}